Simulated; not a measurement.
{"formula": "Mg3In4", "space_group": "I4/mmm", "property": "relaxed structure and formation energy", "method": {"name": "r²SCAN", "program": "dft", "known_error": "On alloys and other crystals with few anions or none in our tests, it missed measured formation enthalpies by 0.05 eV per atom and volumes by 1.5% on average. Its competing phases and elements may have used any of our builds. Put on one zero, their energies agreed within 0.13 meV per atom in nine of ten, but about one magnetic run in fifty ended in another state."}, "notes": ["A learned potential took the relaxation's first steps, and DFT finished it. No distortion of lower symmetry was looked for, except any that an order of spins or orbitals brings, so the crystal may be unstable against one.", "The hull is built from a list of measured and predicted phases of these elements, in the same method. Most of those were relaxed by a learned potential and then loosely by DFT, which in a few left the potential's cell as it was.", "The states at the Fermi level are averaged over about 0.1 eV.", "A label such as Mg1 counts that element's sites, in the structure's order.", "The formation energy is relative to hcp Mg and tetragonal In."], "values": {"formation_energy_eV_per_atom": -0.055, "energy_above_hull_meV_per_atom": 68, "cohesive_energy_eV_per_atom": 2.16, "band_gap_eV": 0.0, "states_at_fermi_level_per_eV_per_atom": 0.4, "unenhanced_sommerfeld_coefficient_mJ_per_K2_per_mol_of_atoms": 0.95, "density_g_per_cm3": 5.27, "volume_Å3_per_atom": 23.96, "magnetic_order": "none", "dimensions_of_bonding": 3, "is_polar": false, "nearest_neighbours_Å": {"Mg–In": 3.0}, "neighbours": {"Mg1": "10 In (2 at 3.06 and 8 at 3.19 Å)", "Mg2": "6 In (1 at 3.00, 1 at 3.01 and 4 at 3.17 Å) and 4 Mg at 3.22 Å", "In1": "6 Mg (1 at 3.01, 1 at 3.06 and 4 at 3.17 Å) and 4 In at 3.21 Å", "In2": "5 Mg (1 at 3.00 and 4 at 3.19 Å) and 5 In (1 at 3.02 and 4 at 3.21 Å)"}, "lowest_mixture_of_other_formulas": [{"formula": "MgIn", "space_group": "P4/mmm", "share_of_atoms": 0.667, "formation_energy_eV_per_atom": -0.136, "structure_is_from": "the Materials Project"}, {"formula": "Mg2In5", "space_group": "P4/mbm", "share_of_atoms": 0.333, "formation_energy_eV_per_atom": -0.096, "structure_is_by_analogy": true}], "energy_above_that_mixture_meV_per_atom": 67}, "structure": {"cell": {"a": 3.982, "c": 21.156}, "sites": [["Mg", "2a", 0, 0, 0], ["Mg", "4e", 0, 0, 0.2868], ["In", "4e", 0, 0, 0.1445], ["In", "4e", 0, 0, 0.4287]], "relaxed_in": "r²SCAN", "before_relaxation": {"source": "a calculated one from the Alexandria database", "space_group": "I4/mmm", "cell": {"a": 3.982, "c": 21.814}, "sites": [["Mg", "2a", 0, 0, 0], ["Mg", "4e", 0, 0, 0.2865], ["In", "4e", 0, 0, 0.1455], ["In", "4e", 0, 0, 0.4286]]}}, "notes_on_the_results": {"notes": ["The crystal lies 68 meV per atom above another structure of this formula, one built by analogy with a form of Mg₃Ag₂In₂, in space group Cmmm. That structure has a formation energy of −0.123 eV per atom and 23.2 Å³ per atom, and is listed with 7 atoms in its primitive cell. On its own mesh of k-points, that structure's gap is zero in r²SCAN.", "The relaxed crystal is itself among the listed phases, one from Alexandria.", "No moments survive from a start with parallel spins."]}, "run_times": {"relaxation_and_ground_state": ["The learned potential PET-MAD, first guess at the structure, which DFT may not use (7 atoms): 10 s on 4 vCPUs (AMD EPYC).", "r²SCAN single point, 4 runs (7 atoms): from 7 s (243 k-points, light settings) to 18 s (243 k-points, spin-polarised, light settings) on 4 vCPUs (Intel Xeon), summing to 52 s.", "r²SCAN relaxation (7 atoms, 256 k-points, 5 steps): 19 s on 4 vCPUs (Intel Xeon).", "r²SCAN single point with band energies (7 atoms, 256 k-points, bands at 157 k-points): 20 s on 4 vCPUs (Intel Xeon).", "Together these used 6.7 vCPU-minutes."]}}